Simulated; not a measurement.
{"property": "capture of carriers at a defect's level", "host": "Hf₀.₅Zr₀.₅O₂ in hafnia's polar orthorhombic form, with Hf and Zr in alternate (001) planes", "formula": "HfZrO4", "space_group": "Pc", "defect": "Ta on a site of Hf next to an interstitial O", "symbol": "Ta_Hf–O_i", "level": "(-2/-3)", "series": ["Capture at the levels of Ta_Hf–O_i in Hf₀.₅Zr₀.₅O₂ in hafnia's polar orthorhombic form, with Hf and Zr in alternate (001) planes", "Capture at the (-2/-3) level of Ta_Hf in Hf₀.₅Zr₀.₅O₂ in hafnia's polar orthorhombic form, with Hf and Zr in alternate (001) planes, alone and with a neighbouring defect", "Capture at the (-2/-3) level of O_i in Hf₀.₅Zr₀.₅O₂ in hafnia's polar orthorhombic form, with Hf and Zr in alternate (001) planes, alone and with a neighbouring defect"], "method": "Every value is calculated by DFT, and not measured, in our plane-wave PAW DFT code. Each is under its method's name: the screened hybrid HSE06; DD-r²SCAN, which is r²SCAN with a share of 1/ε∞ = 0.205 of unscreened exact exchange; the middle-range hybrid HISS; or plain r²SCAN, whose gap is too narrow. The cell has 144 sites, on r²SCAN's lattice, with one mean-value k-point and smooth cutoffs centred on 510 eV (HSE06 and HISS) and 540 eV (DD-r²SCAN and r²SCAN). Each charge's start came from a search of many sites, shapes and spins in r²SCAN and HSE06, on an earlier build. HSE06 relaxed those starts. To find two states that a downhill path joins, one charge's structure is then given the other charge and relaxed. Each method relaxed both states at those spins, and followed each along the line through the minima, with closed shells kept unpolarised. Lower electronic states were searched for at both minima's structures, and not at the other points. The points take a looser SCF tolerance than the default, which moved a test's energy by under 0.2 meV. Where the carrier leaves its orbital on the defect, the difference of the two curves is extended as a straight line. Levels have Kumagai and Oba's correction (Phys. Rev. B 89, 195205), and count from that method's own band edges. The ions beyond the cell are added, as a second vibration that a point charge displaces, to the relaxation energies, Huang–Rhys factors, light, barriers and cross-sections. Cross-sections follow Alkauskas, Yan and Van de Walle (Phys. Rev. B 90, 075202), on each method's anharmonic curves. All take HSE06's electron–phonon coupling with the bands within 26 meV of the edge, uncorrected for the cell's charge, and a point charge's Sommerfeld factor at HSE06's harmonic mean mass. That analysis is by our own code. There is no spin–orbit coupling, dispersion term, vibrational entropy or narrowing of the gap by vibrations.", "lab_check": {"result": "This kind missed most of the marks that were set before it was compared with measurements. Only its levels passed. The figures are HSE06's, mostly for Si, Ge and GaN, and no gate oxide or silicon nitride was checked.", "levels": "Passed in HSE06 and DD-r²SCAN, and missed in the other two. 55 of 57 were found, and missed by 0.13 eV on average (10% of the gap), and by up to 0.67. DD-r²SCAN's missed by 0.13, HISS's by 0.18 and r²SCAN's by 0.28. Differences within a host missed by 0.14 eV, which is 90% of their mean size, though those over 0.2 eV had the right sign in 93% of pairs. The only three in oxides (Ga₂O₃ and ZnO) were all about 0.4 eV too shallow (34 to 71% of their depth). HSE06's gaps of GaN and AlN are 8% too narrow, and the other hybrids' 5 to 16% too wide. Oxides' gaps may be further off.", "relaxation_energies": "Missed. 20 were too large by 0.17 eV on average (53% of the measured mean), as an offset and not a factor, and the other hybrids' were larger still. In GaN about 0.07 eV of that comes from how the measured ones are defined. Changes within a host were good to 28%, and those over 0.1 eV had the right sign in 96% of pairs. Ten phonon energies were 37% too low, largely as they leave out the ions beyond the cell.", "light": "Missed. All 16 energies were too low, by 0.45 eV on average (17%; DD-r²SCAN's missed by 12% and HISS's by 11%) and by up to 1.3 in ZnO, though changes over 0.2 eV within a host all had the right sign. Ten widths in GaN were within 11% on average, but their order was unreliable.", "cross_sections": "Missed badly. 30 of 44 got a value. The 16 that release under three times their relaxation energy were off by a median factor of 10, and by up to 10⁵. The other 14 were off by a median factor of about 6,000, and by up to 10¹⁰ or more, nearly all too low, as were all 7 at attractive centres.", "barriers": "Missed. The cross-sections' own had a value for only 11, which missed by 0.02 eV on average, or as much as their size. Of the 16 classical barriers on the curves, 8 were under 0.1 eV, and the rest were 0.12 to 2.3 eV. So a high barrier or a small cross-section here doesn't show that the real capture is slow."}, "known_error": "A random sample, of 69 levels of 25 defects, was repeated in HSE06 in a cell about twice as large, at one k-point. In gaps over 2 eV the levels moved by 0.3% of the gap on average, the relaxation energies by 1.5% of their mean and the barriers by 5% of theirs. In narrower gaps those were 1.3%, 7% and 27%, the last mostly in a few cases. Cross-sections typically moved under twofold, but at worst by over 10⁵ (in Ge). By the later, fuller set of those repeats, about one in nine distances between the minima, and one in seven Huang–Rhys factors, moved by 10% or more. Searching 26 crossings in all coordinates changed their barriers by about 20% of their mean, and lowered 5 by over 0.1 eV. In a small cell, VASP's HSE06 repeated 172 sums of the two relaxation energies to 0.3% of their mean in the wider gaps, and to 0.5% in the narrower. In one more it ended in another electronic state, and was 55% higher. A barrier that rests on an extended curve is rough. Searching 61 defects again, with three times the random moves, found a lower state at 7 of their 183 stable charges (4%).", "definitions": "Q is the mass-weighted distance along the straight line from the higher charge's minimum (x = 0) to the lower's (x = 1). A charge's relaxation energy is its energy at the other's structure above its own minimum. Its phonon energy is from the cell's curvature along Q about that minimum, and its Huang–Rhys factor counts the phonons in its relaxation. A barrier on the curves is the least classical energy at which the two states meet, with the carrier at its band's edge. Tunnelling or a crossing off the line can make a real activation energy far lower, and a repulsive centre's field adds to it. Marcus's is (released − λ)²/4λ, for the mean relaxation energy λ, where the two are within twofold. A capture is inverted if it releases more than the final charge's relaxation energy. Light's energies are vertical ones, between the level and that band's edge. They're given where they lie in the gap and both charges keep the carrier on the defect, and don't show that it glows. A width is at half height, for a Gaussian. It takes one vibration along the line for all those in the cell, and so is narrower than they would give wherever soft and stiff ones both take part. A cross-section is for direct capture by many phonons alone, into one final structure, and is the coefficient over √(3kT/m), with the density-of-states mass. It leaves out capture through excited or hydrogen-like states, other vibrations, Auger capture and light, so a real one can be far larger. The carrier is taken to be in its band, though many oxides trap holes by themselves. A host's atom between the sites, with an empty site beside it, has sometimes just swung aside by about 1 Å, with its bonds whole. A small v is a vacancy.", "notes_with_values_in_HSE06_unless_they_name_another_method": ["In this host HSE06 traps a hole with no defect, about 0.35 eV from its band's edge. So a defect binds one only by as much as its level is deeper than that.", "Some of these results are doubtful; see the notes after them."], "band_gap_eV": {"HSE06": 5.62, "DD-r²SCAN": 6.33, "HISS": 6.49, "r²SCAN": 4.47}, "level_above_valence_band_eV": {"HSE06": 5.01, "DD-r²SCAN": 5.49, "HISS": 5.87, "r²SCAN": 4.17}, "distance_between_the_minima_u½Å": {"HSE06": 4.78, "DD-r²SCAN": 4.75, "HISS": 4.8, "r²SCAN": 4.67}, "longest_move_of_an_atom_Å": {"HSE06": 0.48, "DD-r²SCAN": 0.47, "HISS": 0.48, "r²SCAN": 0.47}, "part_of_each_relaxation_energy_from_ions_beyond_the_cell_eV": 0.29, "states": [{"charge": -2, "net_spin_μB": 1, "structure_in_HSE06": "One O lies between the sites, with 2 Zr at 2.06 to 2.22 Å, 1 Ta at 2.10 Å, 5 O at 2.32 to 2.66 Å and 1 Hf at 2.88 Å. One Ta lies 0.33 Å from a 7-fold site of Hf, with 7 O at 1.97 to 2.23 Å. One O lies between the sites, with 1 Ta at 1.97 Å, 1 Zr at 2.13 Å, 1 Hf at 2.14 Å and 6 O at 2.32 to 2.72 Å. A 3-fold site of O is empty, 1.08 Å from the O, 1.96 Å from the Ta and 1.31 Å from the O.", "relaxation_energy_eV": {"HSE06": 1.42, "DD-r²SCAN": 1.46, "HISS": 1.59, "r²SCAN": 1.28}, "phonon_energy_meV": {"HSE06": 22, "DD-r²SCAN": 23, "HISS": 24, "r²SCAN": 21}, "Huang_Rhys_factor": {"HSE06": 54.0, "DD-r²SCAN": 55.0, "HISS": 58.0, "r²SCAN": 51.0}}, {"charge": -3, "net_spin_μB": 0, "structure_in_HSE06": "One O lies between the sites, with 2 Zr at 2.02 to 2.19 Å, 1 Ta at 2.16 Å, 4 O at 2.34 to 2.55 Å and 1 Hf at 2.87 Å. One Ta lies 0.40 Å from a 7-fold site of Hf, with 7 O at 1.96 to 2.19 Å. One O lies between the sites, with 1 Ta at 1.96 Å, 1 Zr at 2.14 Å, 1 Hf at 2.17 Å and 7 O at 2.34 to 2.74 Å. A 3-fold site of O is empty, 1.10 Å from the O, 2.03 Å from the Ta and 1.33 Å from the O. Of the host's other atoms, these have drawn together: O–Zr from 3.23 to 2.44 Å and O–Hf from 3.44 to 2.80 Å.", "relaxation_is_a_rough_one_from_an_extended_curve_in": "r²SCAN", "relaxation_energy_eV": {"HSE06": 1.23, "DD-r²SCAN": 1.3, "HISS": 1.39, "r²SCAN": 1.06}, "phonon_energy_meV": {"HSE06": 26, "DD-r²SCAN": 27, "HISS": 28, "r²SCAN": 25}, "Huang_Rhys_factor": {"HSE06": 40.0, "DD-r²SCAN": 41.0, "HISS": 44.0, "r²SCAN": 35.0}}], "electron_capture": {"reaction": "Ta_Hf–O_i(-2) + e⁻ → Ta_Hf–O_i(-3)", "centre": "repulsive", "energy_released_eV": {"HSE06": 0.61, "DD-r²SCAN": 0.85, "HISS": 0.63, "r²SCAN": 0.29}, "barrier_on_the_curves_eV": {"DD-r²SCAN": 0.07}, "Marcus's_barrier_eV": {"HSE06": 0.1, "DD-r²SCAN": 0.05, "HISS": 0.13, "r²SCAN": 0.16}, "absorbed_light_that_frees_the_carrier_eV": {"HSE06": 2.02, "DD-r²SCAN": 2.31, "HISS": 2.22, "r²SCAN": 1.57}, "direct_multiphonon_cross_section_at_300_K_cm²": {"HSE06": 1.4e-19, "DD-r²SCAN": 1.3e-18, "HISS": 2.8e-20, "r²SCAN": 7.9e-21}, "its_range_among_the_hybrids_in_decades": 1.7, "in_HSE06": {"coupling_eV_per_u½Å": 0.024, "coupling_taken_at": "Ta_Hf–O_i(-3)", "Sommerfeld_factor_at_300_K": 0.0004, "coefficient_at_300_K_cm³_per_s": 1.2e-12, "cross_section_cm²": {"150 K": 1.1e-21, "450 K": 1.2e-18}, "its_activation_energy_near_300_K_eV": 0.15}}, "hole_capture": {"reaction": "Ta_Hf–O_i(-3) + h⁺ → Ta_Hf–O_i(-2)", "centre": "attractive", "energy_released_eV": {"HSE06": 5.01, "DD-r²SCAN": 5.49, "HISS": 5.87, "r²SCAN": 4.17}, "barrier_on_the_curves_eV": {"HSE06": "over 2.5", "DD-r²SCAN": "over 2.5", "HISS": "over 2.5", "r²SCAN": "over 2.5"}, "Marcus's_barrier_eV": {"HSE06": "over 2.5", "DD-r²SCAN": "over 2.5", "HISS": "over 2.5", "r²SCAN": 1.93}, "emitted_light_eV": {"HSE06": 3.6, "DD-r²SCAN": 4.02, "HISS": 4.28, "r²SCAN": 2.89}, "its_width_at_0_K_eV": {"HSE06": 0.5, "DD-r²SCAN": 0.5, "HISS": 0.52, "r²SCAN": 0.48}, "doubts_on_the_cross_section": "In HSE06 the capture releases over three times its relaxation energy, where one vibration gives far too little, and other routes usually take over. The coupling along the line is very weak, as it is where symmetry forbids it, so other vibrations, or a band just past the edge, may carry the capture. An attractive centre often captures much faster through its hydrogen-like states.", "direct_multiphonon_cross_section_at_300_K_cm²": {"HSE06": "under 1e-24", "DD-r²SCAN": "under 1e-24", "HISS": "under 1e-24", "r²SCAN": "under 1e-24"}, "in_HSE06": {"coupling_eV_per_u½Å": 0.0022, "coupling_taken_at": "Ta_Hf–O_i(-3)", "Sommerfeld_factor_at_300_K": 27.0}}, "agreement_between_methods": {"the_level_lies": {"in the gap's upper half": "HSE06, DD-r²SCAN, HISS and r²SCAN"}, "the_lower_barrier_on_the_curves_is": {"the electron's": "HSE06, DD-r²SCAN, HISS and r²SCAN"}, "the_electron's_capture_is": {"not inverted": "HSE06, DD-r²SCAN, HISS and r²SCAN"}, "the_hole's_capture_is": {"inverted": "HSE06, DD-r²SCAN, HISS and r²SCAN"}, "range_of_λ_among_the_hybrids_as_percent_of_its_mean": 12}, "atoms_in_HSE06": {"orbital_that_takes_the_carrier": "By Löwdin's projections at x = 0.5 and one k-point, which can make like atoms differ, it has 52% on Ta1 (mostly d), 16% on Zr4 (mostly d) and 6% on Hf2 (mostly d), and 5% on the half of the atoms that is furthest from the defect.", "bonds_and_near_distances_that_change_most_Å_from_-2_to_-3": ["O3–Zr1 3.061 → 2.445", "O10–Hf2 2.272 → 2.438", "O5–Hf3 2.953 → 2.798", "Zr1–O12 2.177 → 2.327", "Hf2–O14 2.101 → 2.221", "O13–Hf2 2.241 → 2.346"], "columns": "atom | place at x = 0, in Å from the defect's middle | move to x = 1, in Å | moments at x = 0 and 1, in μB | Bader charges likewise", "nearest_atoms": ["O1 | -0.40 -0.30 -1.10 | -0.02 -0.04 0.03 | 0.02 0.00 | -1.32 -1.31", "Ta1 | 0.69 -0.98 0.56 | 0.12 0.02 0.03 | 0.68 0.00 | 2.67 2.32", "O2 | 0.02 0.84 0.88 | 0.05 -0.01 0.01 | 0.00 0.00 | -1.30 -1.31", "Zr1 | 0.24 1.33 -2.19 | 0.09 -0.09 0.11 | 0.01 0.00 | 2.73 2.73", "O3 | 2.30 -0.12 -0.45 | -0.23 0.22 -0.35 | 0.04 0.00 | -1.37 -1.38", "Zr2 | 0.20 1.44 2.92 | 0.01 0.00 0.01 | 0.01 0.00 | 2.72 2.72", "Hf1 | -2.00 1.44 0.54 | 0.01 -0.01 0.01 | 0.00 0.00 | 2.76 2.75", "O4 | -0.81 -2.15 1.55 | 0.01 0.02 -0.02 | 0.02 0.00 | -1.39 -1.39", "O5 | 1.03 -0.42 2.62 | -0.11 -0.07 0.10 | 0.03 0.00 | -1.34 -1.34", "O6 | 1.83 -2.53 1.62 | -0.06 -0.09 0.01 | 0.01 0.00 | -1.38 -1.39", "Zr3 | -2.23 -1.14 -2.02 | 0.00 0.01 0.00 | 0.01 0.00 | 2.74 2.73", "O7 | 1.54 -2.49 -0.85 | 0.02 0.07 0.01 | 0.00 0.00 | -1.39 -1.40", "O8 | -1.00 2.66 -0.86 | -0.02 -0.02 0.01 | 0.00 0.00 | -1.41 -1.41", "O9 | -1.51 0.46 -3.08 | 0.03 0.00 0.01 | 0.00 0.00 | -1.35 -1.35", "O10 | 1.62 2.46 -0.92 | -0.06 0.11 0.00 | 0.00 0.00 | -1.40 -1.38", "Zr4 | 2.91 -1.21 2.95 | -0.06 0.02 -0.07 | 0.05 0.00 | 2.69 2.53", "Hf2 | 3.23 1.51 0.37 | -0.08 -0.16 0.09 | 0.02 0.00 | 2.76 2.67", "O11 | 3.70 0.48 2.17 | 0.02 0.10 0.17 | 0.01 0.00 | -1.38 -1.39", "O12 | -0.77 2.81 -3.42 | 0.02 0.00 0.01 | 0.00 0.00 | -1.39 -1.40", "Hf3 | 0.60 -1.23 5.43 | 0.02 0.01 -0.03 | 0.00 0.00 | 2.77 2.77", "O13 | 4.51 2.83 1.65 | 0.00 0.01 0.02 | 0.00 0.00 | -1.39 -1.39", "O14 | 4.27 2.84 -0.88 | -0.05 -0.07 0.02 | 0.00 0.00 | -1.39 -1.40"]}, "curves_in_HSE06": {"columns": "x | Q in u½Å | the cell's energy in eV above its own minimum, of Ta_Hf–O_i(-2) | of Ta_Hf–O_i(-3). Brackets mark a point that the curve leaves out, as one charge's electrons are changing their state there or before it, and a dash one that wasn't obtained.", "points": ["-1.17 | -5.59 | 2.618 | –", "-0.89 | -4.26 | 1.421 | –", "-0.61 | -2.94 | 0.629 | (1.886)", "-0.35 | -1.65 | 0.182 | (1.383)", "0.00 | 0.00 | 0.000 | 0.941", "0.25 | 1.20 | 0.076 | 0.644", "0.50 | 2.39 | 0.285 | 0.344", "0.75 | 3.59 | 0.624 | 0.101", "1.00 | 4.78 | 1.130 | 0.000", "1.31 | 6.25 | 2.063 | 0.202", "1.51 | 7.24 | 2.972 | 0.633", "1.73 | 8.30 | 4.260 | 1.439", "1.94 | 9.30 | 5.903 | 2.651"]}, "host_crystal": {"primitive_cell_Å": ["0.0000 5.0511 0.0000", "-0.0077 0.0000 5.0781", "5.2654 0.0000 -0.0080"], "supercell_matrix": [[-2, 1, -1], [1, -2, -1], [-1, -2, 1]], "nearest_image_Å": 12.5, "means_over_directions_in_r²SCAN": {"optical_permittivity": 4.88, "static_permittivity": 23.6, "mean_longitudinal_optical_phonon_meV": 83}, "masses_of_one_band_and_valley_in_HSE06": {"electron": {"density_of_states": 1.8, "harmonic_mean": 1.8}, "hole": {"density_of_states": 2.5, "harmonic_mean": 1.7}}}, "notes_on_the_results": {"notes_with_values_in_HSE06_unless_they_name_another_method": ["This Ta_Hf–O_i(-2) lies 0.04 eV above the lowest that was found at that charge. The level between the two charges' lowest states is at 5.05 eV from the valence band's edge.", "At the other charge's structure Ta_Hf–O_i(-3) has a lower electronic state than the one whose values are given: by 0.12 eV in HSE06 (net spin 0 μB), 0.18 eV in DD-r²SCAN (net spin 0 μB) and 0.29 eV in HISS (net spin 2 μB)."]}, "run_times": ["HSE06 relaxation and search for lower electronic states in our DFT code, 3 runs (145 atoms): 33 to 50 s each on one H100.", "HSE06 in our DFT code: both charges' relaxations, the points of both curves, and the searches for lower electronic states (145 atoms): 269 s on one H100.", "HSE06 relaxation of the perfect supercell, and band edges in the primitive cell, in our DFT code (144 atoms): 24 s on one H200.", "HSE06 electron–phonon couplings with the band edges in our DFT code (145 atoms): 62 s on one H100.", "DD-r²SCAN in our DFT code: both charges' relaxations, the points of both curves, and the searches for lower electronic states (145 atoms): 312 s on one H100.", "DD-r²SCAN relaxation of the perfect supercell, and band edges in the primitive cell, in our DFT code (144 atoms): 24 s on one H200.", "HISS in our DFT code: both charges' relaxations, the points of both curves, and the searches for lower electronic states (145 atoms): 376 s on one H100.", "HISS relaxation of the perfect supercell, and band edges in the primitive cell, in our DFT code (144 atoms): 34 s on one H200.", "r²SCAN in our DFT code: both charges' relaxations, the points of both curves, and the searches for lower electronic states (145 atoms): 1,200 s on 32 vCPUs (Intel Xeon 6975P-C).", "r²SCAN relaxation of the perfect supercell, and band edges in the primitive cell, in our DFT code (144 atoms): 17 s on 32 vCPUs (AMD EPYC)."]}